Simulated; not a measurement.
{"formula": "Cs2Hg2UTe4", "space_group": "P2/m", "property": "relaxed structure and formation energy", "method": {"name": "r²SCAN+rVV10", "program": "dft", "known_error": "On compounds of Pa to Cm in our tests, with or without rVV10, it missed over 50 measured formation enthalpies by 0.07 to 0.08 eV per atom and 147 volumes by 2.2% on average. Its competing phases and elements may have used any of our builds. Put on one zero, their energies agreed within 0.13 meV per atom in nine of ten, but about one magnetic run in fifty ended in another state."}, "notes": ["A learned potential took the relaxation's first steps, and DFT finished it. No distortion of lower symmetry was looked for, except any that an order of spins or orbitals brings, so the crystal may be unstable against one.", "The hull is built from a list of measured and predicted phases of these elements, in the same method. Most of those were relaxed by a learned potential and then loosely by DFT, which in a few left the potential's cell as it was.", "In our tests the cohesive energies of Th to Cm missed by up to 1 eV per atom.", "A label such as Te1 counts that element's sites, in the structure's order.", "Our list of phases has no other structure of this formula, so none was compared.", "A partly filled 5f shell has several states in r²SCAN, and a calculation can end in one that is up to 0.1 eV per atom above the lowest, with another gap and another ranking of the magnetic orders. An order of the 5f electrons can distort a crystal far more here than it really does: in our tests it strained a cubic one by 3.5%.", "The moments on uranium are the spins alone, without the orbital moment, which opposes the spin and is usually as large or larger. The real moments on uranium, and their order, may be quite different, or they may vanish.", "Uranium has no stable isotope, so this crystal is radioactive.", "With moments on an open 5f shell, the gap in r²SCAN+rVV10 was typically one to two thirds of HSE06's in our tests, both without spin–orbit coupling, which may narrow them.", "r²SCAN+rVV10 can choose the wrong magnetic order, or give one to a crystal that really has none."], "caution": "Some of these results are doubtful; see the notes after them.", "structure": {"cell": {"a": 8.934, "b": 4.485, "c": 9.676, "beta": 115.85}, "sites": [["Cs", "2m", 0.3991, 0, 0.753], ["Hg", "2n", 0.0397, 0.5, 0.3793], ["U", "1a", 0, 0, 0], ["Te", "2m", 0.2289, 0, 0.3375], ["Te", "2n", 0.2183, 0.5, 0.9573]], "relaxed_in": "r²SCAN+rVV10", "before_relaxation": {"source": "a calculated one from the Alexandria database", "space_group": "C2/m", "cell": {"a": 18.688, "b": 4.419, "c": 9.456, "beta": 115.73}, "sites": [["Cs", "4i", 0.1313, 0, 0.5834], ["Hg", "4i", 0.3017, 0, 0.9816], ["U", "2a", 0, 0, 0], ["Te", "4i", 0.1708, 0, 0.2233], ["Te", "4i", 0.4775, 0, 0.208]]}}, "values": {"formation_energy_eV_per_atom": -0.88, "energy_above_hull_meV_per_atom": 1, "cohesive_energy_eV_per_atom": 3.0, "band_gap_eV": 0.54, "gap_is_direct": false, "least_direct_gap_eV": 0.66, "density_g_per_cm3": 6.74, "volume_Å3_per_atom": 38.77, "magnetic_order": "ferromagnetic", "kind_of_order_is_decided_in_this_method": false, "net_moment_μB_per_formula_unit": 2.0, "dimensions_of_bonding": 3, "is_polar": false, "nearest_neighbours_Å": {"Hg–Hg": 2.72, "Hg–Te": 2.94, "U–Te": 3.0, "Cs–Te": 3.63}, "neighbours": {"Cs": "6 Te (1 at 3.63, 3 at 3.79 and 2 at 4.03 Å)", "Hg": "1 Hg at 2.72 Å and 3 Te (2 at 2.94 and 1 at 3.06 Å) [HgTe₃, with angles of 94 and 99°]", "U": "6 Te (2 at 3.00 and 4 at 3.12 Å) [UTe₆ octahedron]", "Te1": "2 Hg at 2.94 Å, 1 U at 3.00 Å and 2 Cs at 3.63 and 3.79 Å", "Te2": "1 Hg at 3.06 Å, 2 U at 3.12 Å and 4 Cs (2 at 3.79 and 2 at 4.03 Å)"}, "lowest_mixture_of_other_formulas": [{"formula": "Cs2Hg2UTe5", "space_group": "P2/c", "share_of_atoms": 0.556, "formation_energy_eV_per_atom": -0.841, "structure_is_by_analogy": true}, {"formula": "Cs2UTe3", "space_group": "P2_1/c", "share_of_atoms": 0.333, "formation_energy_eV_per_atom": -1.241, "structure_is_by_analogy": true}, {"formula": "Hg", "share_of_atoms": 0.111}], "energy_above_that_mixture_meV_per_atom": 1}, "notes_on_the_results": {"notes": ["The crystal's relaxation began in space group C2/m with 9 atoms in the primitive cell, and didn't keep that symmetry.", "Through its 3 Te, Hg shares edges with 2 U, and corners with 2 Hg (Hg–Te–Hg 99°). Through its 6 Te, U shares edges with 4 Hg and 2 U. That count leaves out Cs.", "The formation energy is relative to bcc Cs, solid Hg, α-U and trigonal Te.", "The magnetic order is undecided, since an order that lay near or below parallel spins in rougher runs has no final run on this structure.", "The band gap is indirect, from the zone-boundary point k = (0, 0, 0.5) to the zone-boundary point k = (0, 0.5, 0.5). Both edges of the gap belong to the majority spin. The least direct gap within one spin lies at a point near k = (0.33, 0, 0.2). Spin–orbit coupling, which is left out, splits the 5f bands of uranium, and may change the band gap markedly. Here k is in the reciprocal axes of the conventional cell.", "Its bands and formation energy have no values with spin–orbit coupling, since the further runs for that didn't find the crystal's gap again, even without the coupling. Those runs have no gap, with the coupling or without it."]}, "run_times": {"relaxation_and_ground_state": ["The learned potential PET-OMat, first guess at the structure, which DFT may not use (9 atoms): 11 s on 4 vCPUs (AMD EPYC).", "r²SCAN+rVV10 single point (9 atoms, 36 k-points, spin-polarised): 44 s on 4 vCPUs (Intel Xeon).", "r²SCAN+rVV10 single point, 15 runs: from 7 s (9 atoms, 144 k-points, light settings) to 2.2 min (36 atoms, 48 k-points, spin-polarised, light settings) on 16 vCPUs, summing to 13 min.", "r²SCAN+rVV10 relaxation, 10 runs (spin-polarised): from 97 s (9 atoms, 288 k-points, 3 steps) to 27 min (18 atoms, 240 k-points, 3 steps) on 16 vCPUs, summing to 1.9 h.", "r²SCAN+rVV10 relaxation, 3 runs (18 atoms, spin-polarised): from 20 min (36 k-points, 3 steps) to 2.1 h (36 k-points, 29 steps) on 32 vCPUs, summing to 3.2 h.", "r²SCAN+rVV10 relaxation, with its SCF unconverged, 3 runs (18 atoms, spin-polarised): from 4.6 min (36 k-points) to 30 min (240 k-points, 3 steps) on 16 vCPUs, summing to 49 min.", "r²SCAN+rVV10 single point, 5 runs (spin-polarised, light settings): from 93 s (9 atoms, 135 k-points) to 10 min (18 atoms, 80 k-points) on 16 vCPUs (Intel Xeon), summing to 18 min.", "r²SCAN+rVV10 single point with band energies, 3 runs (9 atoms, spin-polarised): from 23 s (112 k-points, bands at 215 k-points) to 3.4 min (112 k-points, bands at 53 k-points) on 16 vCPUs, summing to 4.5 min.", "r²SCAN+rVV10+SOC single point with band energies (9 atoms, 48 k-points, bands at 19 k-points): 94 s on 16 vCPUs (Intel Xeon).", "Together these used 155 vCPU-hours."]}}